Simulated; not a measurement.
{"material": "amorphous SiO₂/largely crystalline HfO₂ with an oxide layer of 75% Sn and 25% Ga", "family": "dipole layers between amorphous silica and largely crystalline hafnia", "design": {"dopant": "Sn", "codopant": "Ga", "share": 25}, "added_cations_1e14_per_cm2": {"Ga": 1.81, "Sn": 5.44}, "method": "Learned potentials made this structure. NEP89 quenched the two films, and PET-MAD relaxed them, and then, with every mass set to 25 u, melted the middle of the stack at 5000 K, held it at 3200 K for 4.5 ps, cooled it to 1400 K in 9 ps and then to 100 K, and relaxed it. r²SCAN at 500 eV (PAW, Γ point, dipole correction) then relaxed it for up to 12 steps, towards 0.12 eV/Å. Atoms tagged 0 stayed where the potentials put them, and those tagged 2 moved as one body. The undoped stacks' and crystalline oxides' values were calculated beforehand in the DFT code, with the same PAW files. A threshold shift is the vacuum step of a blank, which is the same stack with a layer of HfO₂, less this stack's.", "check_against_measurements": "This method missed its check: for six elements, differences between mean shifts were 0.32 V off, where 0.25 was allowed and predicting no change gives 0.44. That supports a large change's direction, and not its size. The other quantities are unchecked. No measured shift was compared for Ga. No measured shift was compared for Sn.", "limits": "There is no silicon channel, gate metal or fixed charge, and the layer was put at the interface by hand. The potentials have no explicit long-range electrostatics. PET-MAD's energies favour large dipoles more than r²SCAN's do, so it probably exaggerates differences between layers. The slab's free faces can set its gap. The melt's height is fixed by an assumed volume for each oxide, which the added thickness mostly repeats.", "note": "This is one small glass. Its step scatters from glass to glass by 0.6 to 1.2 V, depending on the layer, so only the mean of many is a prediction. A state's shares are as the DFT code divides it among the atoms, and another division would give other shares.", "zero_of_the_shifts": "The blank only adds HfO₂ to HfO₂, which should shift nothing, yet its vacuum step lies 0.26 ± 0.05 V from that of the stack with no layer, for an unknown cause. So the zero of these shifts is unsure by about that much, and those from the blank were mostly more negative than the measured ones.", "threshold_shift_of_all_cells_V": {"mean": 0.114, "standard_error": 0.069, "cells": 120, "mean_from_the_stack_with_no_layer": 0.375}, "r2SCAN": {"vacuum_step_hafnia_less_silica_eV": -1.663, "slab_gap_eV": 1.877, "highest_filled_state_shares": {"Si": 0.0, "O": 0.96, "Hf": 0.0, "Sn": 0.01, "Ga": 0.02}, "lowest_empty_state_shares": {"Si": 0.02, "O": 0.57, "Hf": 0.03, "Sn": 0.38, "Ga": 0.0}, "threshold_shift_V": 0.037, "largest_force_left_eV_per_angstrom": 1.391, "dopants": {"Ga": {"effective_coordination_number": 3.96, "oxygen_bond_angstrom": 1.891, "share_of_its_oxygens_on_Si": 0.0, "share_of_its_oxygens_on_Hf": 0.62}, "Sn": {"effective_coordination_number": 4.62, "oxygen_bond_angstrom": 2.008, "share_of_its_oxygens_on_Si": 0.42, "share_of_its_oxygens_on_Hf": 0.42}}, "Si_O_Si_bridges": 42, "oxygens_on_one_Si": 12, "O_O_bonds": 0}, "structure_from_the_learned_potentials": {"cell_angstrom": [10.5, 10.5, 29.0], "elements": "Si Si O O Si O O Si O Si Si Si O O O O Si Si O O O O Si O O O O O Si O Si O O O O O Si O Si O Si O O O O O O O O O Si O Si Si Si Si O Si O O O O O Si Si O O O O O O Si O O O O O O Hf O O O O O Hf O O Hf O Hf O O Hf O O O Hf Hf O Hf Hf O O Hf O O O O Hf Hf O Hf Hf Hf O O O O Hf O O O O O O O Hf O Hf Hf O O Hf O O O O Hf Hf Hf O Hf O O O O O O O O O Sn Ga O O O Sn Ga O O Sn Sn O Sn O O Sn", "tags": "10011110111001011101001010100101101010011100011111101000111000010011101011221221211222222111112112122221121222212121111222111111212221212121112211111111111111111111111", "positions_angstrom": [[7.24, 4.068, 12.19], [10.06, 7.42, 6.18], [2.42, 7.739, 7.319], [3.513, 8.13, 9.681], [8.54, 1.425, 11.768], [0.482, 3.394, 9.275], [6.036, 5.818, 9.734], [6.4, 3.985, 6.727], [7.927, 0.052, 12.392], [1.261, 1.807, 11.718], [7.569, 9.518, 16.475], [7.18, 6.887, 5.874], [9.618, 8.591, 7.232], [6.851, 8.051, 16.527], [2.889, 2.609, 8.243], [1.289, 9.407, 10.098], [0.71, 4.308, 10.582], [7.434, 5.086, 9.359], [6.654, 5.325, 5.784], [0.824, 5.837, 9.944], [2.307, 5.9, 5.523], [6.117, 7.909, 5.143], [4.967, 5.263, 10.886], [0.992, 3.598, 6.717], [4.013, 4.329, 9.916], [8.722, 7.001, 5.314], [9.768, 7.429, 11.542], [6.251, 1.048, 8.291], [8.091, 9.01, 7.597], [5.46, 0.846, 12.874], [3.432, 8.661, 8.169], [2.02, 1.243, 10.389], [1.87, 1.187, 13.04], [0.709, 1.144, 8.164], [7.69, 4.107, 10.6], [4.889, 4.062, 7.296], [9.81, 6.183, 10.542], [2.571, 5.163, 7.997], [4.986, 8.916, 5.768], [1.835, 7.451, 11.755], [1.649, 0.224, 9.175], [0.296, 8.894, 13.49], [0.806, 8.001, 5.276], [0.138, 6.085, 6.941], [6.625, 2.439, 6.146], [5.991, 10.24, 10.618], [8.023, 1.424, 10.214], [7.674, 5.17, 13.307], [10.156, 1.525, 11.728], [8.658, 6.176, 9.418], [2.526, 8.622, 10.886], [2.778, 10.134, 8.162], [0.495, 7.541, 12.636], [1.266, 2.675, 8.052], [3.678, 4.028, 8.363], [6.469, 0.862, 6.666], [4.339, 6.471, 11.7], [6.335, 10.154, 12.233], [7.902, 2.649, 12.621], [7.447, 4.266, 7.926], [7.717, 10.283, 6.61], [4.834, 8.659, 7.375], [3.55, 8.438, 5.082], [7.024, 0.344, 9.552], [1.484, 5.181, 6.771], [7.299, 7.582, 7.36], [1.553, 3.432, 11.646], [7.917, 9.563, 9.074], [9.885, 4.779, 11.435], [5.354, 0.035, 5.741], [3.419, 9.361, 12.031], [2.321, 7.546, 5.704], [2.557, 0.987, 20.262], [6.99, 4.538, 16.382], [3.667, 4.357, 23.867], [6.112, 7.852, 23.915], [7.802, 0.823, 20.213], [6.432, 6.1, 22.103], [7.548, 0.852, 22.383], [2.324, 9.613, 18.562], [3.711, 6.096, 21.907], [0.164, 6.06, 18.15], [2.564, 7.728, 20.24], [8.965, 9.599, 21.906], [7.549, 4.351, 22.389], [8.919, 7.852, 23.864], [3.666, 0.852, 23.858], [2.3, 7.849, 22.384], [6.107, 0.847, 23.908], [1.248, 4.35, 18.504], [3.38, 7.912, 17.044], [10.318, 4.358, 19.996], [9.111, 9.582, 19.834], [7.882, 6.138, 18.374], [8.913, 0.854, 23.859], [5.462, 9.591, 18.412], [1.575, 7.61, 18.368], [10.213, 6.099, 23.492], [10.365, 8.034, 19.617], [2.3, 4.351, 22.389], [4.965, 9.598, 23.486], [6.43, 2.602, 22.1], [1.185, 9.6, 22.105], [6.626, 4.403, 18.319], [2.69, 2.743, 18.295], [6.111, 4.347, 23.918], [2.656, 5.889, 18.352], [8.959, 2.605, 21.906], [4.962, 6.098, 23.494], [2.297, 0.852, 22.387], [3.71, 2.608, 21.908], [9.275, 6.126, 19.732], [7.552, 7.849, 22.388], [4.018, 2.653, 19.823], [1.181, 6.099, 22.098], [10.348, 0.616, 19.672], [5.392, 6.144, 18.26], [7.808, 7.893, 20.268], [9.179, 2.596, 19.734], [8.917, 4.357, 23.864], [3.713, 9.597, 21.902], [1.18, 2.6, 22.097], [5.219, 2.597, 17.951], [5.061, 7.823, 20.121], [2.55, 4.316, 20.296], [1.523, 4.128, 16.342], [3.351, 3.122, 16.331], [8.79, 9.509, 15.453], [10.212, 9.599, 23.494], [4.018, 6.043, 19.817], [0.862, 7.848, 23.914], [0.856, 0.852, 23.916], [4.962, 2.6, 23.493], [0.923, 8.543, 16.553], [0.86, 4.348, 23.915], [7.842, 4.334, 20.213], [3.669, 7.85, 23.857], [3.979, 9.587, 19.802], [10.211, 2.6, 23.491], [6.498, 7.774, 18.59], [5.153, 4.312, 19.949], [6.453, 0.99, 18.378], [6.436, 9.598, 22.095], [8.959, 6.102, 21.906], [9.078, 6.399, 15.562], [3.681, 9.579, 14.711], [3.84, 2.304, 14.691], [7.801, 2.601, 18.306], [6.048, 8.711, 12.861], [8.107, 9.563, 18.1], [5.628, 4.221, 11.97], [1.455, 1.0, 18.469], [2.661, 9.471, 16.247], [6.715, 0.377, 16.46], [0.14, 2.587, 18.255], [5.412, 6.758, 14.701], [10.105, 8.084, 15.162], [3.886, 6.546, 15.862], [2.227, 0.775, 16.605], [2.908, 7.007, 14.376], [4.316, 7.796, 13.232], [7.157, 5.981, 15.106], [5.06, 0.922, 19.974], [3.674, 0.701, 13.594], [0.386, 6.418, 13.816], [4.182, 4.824, 16.28], [10.434, 4.595, 14.816]]}, "structure_after_r2SCAN": {"cell_angstrom": [10.5, 10.5, 29.0], "elements": "Si Si O O Si O O Si O Si Si Si O O O O Si Si O O O O Si O O O O O Si O Si O O O O O Si O Si O Si O O O O O O O O O Si O Si Si Si Si O Si O O O O O Si Si O O O O O O Si O O O O O O Hf O O O O O Hf O O Hf O Hf O O Hf O O O Hf Hf O Hf Hf O O Hf O O O O Hf Hf O Hf Hf Hf O O O O Hf O O O O O O O Hf O Hf Hf O O Hf O O O O Hf Hf Hf O Hf O O O O O O O O O Sn Ga O O O Sn Ga O O Sn Sn O Sn O O Sn", "tags": "10011110111001011101001010100101101010011100011111101000111000010011101011221221211222222111112112122221121222212121111222111111212221212121112211111111111111111111111", "positions_angstrom": [[7.29, 3.95, 12.166], [10.06, 7.42, 6.18], [2.42, 7.739, 7.319], [3.472, 8.122, 9.682], [8.532, 1.299, 11.765], [0.479, 3.388, 9.294], [6.09, 5.796, 9.799], [6.4, 3.985, 6.727], [7.922, -0.092, 12.366], [1.24, 1.784, 11.706], [7.023, 9.55, 16.266], [7.18, 6.887, 5.874], [9.618, 8.591, 7.232], [6.292, 8.067, 16.286], [2.889, 2.609, 8.243], [1.233, 9.437, 10.054], [0.705, 4.312, 10.594], [7.456, 5.042, 9.362], [6.654, 5.325, 5.784], [0.844, 5.826, 9.923], [2.307, 5.9, 5.523], [6.117, 7.909, 5.143], [4.979, 5.25, 10.898], [0.992, 3.598, 6.717], [4.067, 4.283, 9.922], [8.722, 7.001, 5.314], [9.673, 7.551, 11.325], [6.251, 1.048, 8.291], [8.091, 9.01, 7.597], [5.487, 0.748, 12.834], [3.432, 8.661, 8.169], [2.034, 1.242, 10.388], [1.85, 1.164, 13.03], [0.709, 1.144, 8.164], [7.754, 4.046, 10.604], [4.889, 4.062, 7.296], [9.836, 6.217, 10.464], [2.571, 5.163, 7.997], [4.986, 8.916, 5.768], [1.686, 7.547, 11.718], [1.653, 0.245, 9.155], [0.055, 9.116, 13.321], [0.806, 8.001, 5.276], [0.138, 6.085, 6.941], [6.625, 2.439, 6.146], [5.974, 10.114, 10.6], [7.952, 1.374, 10.248], [7.815, 4.996, 13.398], [10.141, 1.457, 11.697], [8.693, 6.098, 9.355], [2.459, 8.652, 10.831], [2.778, 10.134, 8.162], [0.305, 7.758, 12.488], [1.266, 2.675, 8.052], [3.678, 4.028, 8.363], [6.469, 0.862, 6.666], [4.234, 6.418, 11.668], [6.316, 10.015, 12.212], [7.915, 2.537, 12.644], [7.447, 4.266, 7.926], [7.717, 10.283, 6.61], [4.834, 8.659, 7.375], [3.55, 8.438, 5.082], [6.982, 0.293, 9.545], [1.484, 5.181, 6.771], [7.299, 7.582, 7.36], [1.506, 3.416, 11.667], [7.919, 9.549, 9.077], [9.916, 4.879, 11.492], [5.354, 0.035, 5.741], [3.367, 9.376, 11.987], [2.321, 7.546, 5.704], [1.959, 1.008, 20.0], [6.483, 4.534, 16.239], [3.092, 4.368, 23.641], [5.538, 7.862, 23.689], [7.241, 0.812, 19.974], [5.858, 6.11, 21.876], [6.974, 0.862, 22.156], [1.781, 9.663, 18.29], [3.137, 6.107, 21.68], [-0.441, 6.103, 17.94], [1.999, 7.776, 19.979], [8.391, 9.61, 21.68], [6.975, 4.362, 22.162], [8.345, 7.863, 23.637], [3.091, 0.863, 23.632], [1.726, 7.86, 22.158], [5.533, 0.858, 23.681], [0.611, 4.383, 18.309], [2.81, 7.85, 16.865], [9.736, 4.37, 19.771], [8.546, 9.584, 19.634], [7.294, 6.191, 18.137], [8.339, 0.864, 23.633], [4.854, 9.581, 18.191], [0.988, 7.648, 18.142], [9.639, 6.11, 23.266], [9.801, 8.054, 19.42], [1.726, 4.362, 22.163], [4.391, 9.608, 23.26], [5.856, 2.612, 21.874], [0.611, 9.611, 21.878], [6.095, 4.432, 18.204], [2.043, 2.814, 18.027], [5.537, 4.357, 23.692], [2.023, 5.894, 18.138], [8.385, 2.616, 21.68], [4.388, 6.109, 23.268], [1.723, 0.862, 22.161], [3.136, 2.618, 21.682], [8.696, 6.169, 19.522], [6.978, 7.86, 22.162], [3.377, 2.66, 19.604], [0.607, 6.11, 21.871], [9.772, 0.604, 19.345], [4.8, 6.137, 17.987], [7.233, 7.897, 20.04], [8.598, 2.579, 19.506], [8.343, 4.368, 23.638], [3.139, 9.608, 21.676], [0.606, 2.611, 21.871], [4.586, 2.522, 17.675], [4.483, 7.807, 19.907], [1.954, 4.319, 20.058], [0.318, 4.189, 15.631], [3.099, 2.787, 16.167], [8.247, 9.584, 15.248], [9.638, 9.61, 23.267], [3.408, 6.036, 19.58], [0.288, 7.858, 23.688], [0.282, 0.862, 23.69], [4.388, 2.611, 23.267], [0.432, 8.705, 16.344], [0.286, 4.358, 23.688], [7.282, 4.38, 19.969], [3.095, 7.861, 23.63], [3.381, 9.594, 19.597], [9.637, 2.611, 23.265], [5.882, 7.796, 18.432], [4.558, 4.294, 19.682], [5.88, 0.96, 18.198], [5.862, 9.609, 21.868], [8.385, 6.112, 21.68], [8.62, 6.586, 15.392], [3.529, 9.562, 14.699], [3.928, 2.123, 14.626], [7.17, 2.6, 18.128], [5.948, 8.599, 12.906], [7.495, 9.519, 17.892], [5.714, 4.295, 12.044], [0.894, 1.03, 18.194], [2.302, 9.486, 16.077], [6.139, 0.373, 16.261], [-0.453, 2.599, 18.012], [4.929, 6.478, 14.593], [9.675, 8.319, 14.914], [3.226, 6.444, 15.676], [1.883, 0.85, 16.376], [2.519, 7.146, 14.16], [4.118, 7.74, 13.17], [6.675, 6.188, 15.303], [4.475, 0.94, 19.749], [3.665, 0.578, 13.454], [-0.069, 6.682, 13.686], [3.107, 4.682, 16.017], [9.642, 4.999, 14.431]]}, "run_times": ["melt and quench of 2 cells with the learned potential PET-MAD, 64 runs (167 atoms): 2,105 to 6,058 s each on 4 vCPUs (AMD EPYC, Intel Xeon).", "r²SCAN relaxation, 128 runs (167 atoms): 113 to 1,350 s each on 16 vCPUs (AMD EPYC, Intel Xeon).", "HSE06 single point, 4 runs (167 atoms): 551 to 1,048 s each on 16 vCPUs (Intel Xeon)."]}